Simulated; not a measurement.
{"formula": "Yb4Mg3H14", "space_group": "P-62m", "property": "infrared spectrum", "method": {"name": "r²SCAN, from the harmonic vibrations at Γ and the Born charges", "program": "dft", "known_error": "In our tests of r²SCAN on 200 measured infrared and Raman lines of 41 crystals, half of the frequencies were within 1.6% and nine in ten within 7%, soft ones worst, but no intensity was compared with a measurement."}, "notes": ["By symmetry, the optical modes are 6A1′ + 7E″, seen in Raman spectra alone; 7A2″, seen in infrared spectra alone; 13E′, seen in both Raman and infrared spectra; and 3A1″ + 4A2′, seen in neither.", "Only a few kinds of bond are examined in naming a mode's motion, so it may also stretch others.", "The lines are at their harmonic, transverse frequencies, and a negative one is imaginary. Stability away from Γ wasn't calculated. Intensities are areas, averaged over directions and for a mole of the formula as it's written. A relative one has the largest as 100, and is null where symmetry forbids the line. Brackets give the direction of the field that is absorbed. Only the main shares of the kinetic energy are given.", "The values leave out spin–orbit coupling.", "The remaining notes are on the crystal's structure and ground state.", "r²SCAN binds trivalent Yb too weakly, by about 0.6 eV for each Yb atom beyond its usual error, and divalent YbCl₂ by 0.4, in our tests against measurement.", "r²SCAN puts ytterbium's filled 4f states too high, so the real gap may be much wider than r²SCAN's.", "With spin–orbit coupling a gap in r²SCAN is usually too narrow, so it needn't be nearer the real one than the gap without."], "caution": "Some of these results are doubtful; see the notes after them.", "values": {"infrared_active_lines": 20, "strongest_line_cm-1": null, "as_calculated_for_the_unstable_structure": {"strongest_line_cm-1": 626, "its_intensity_km_per_mol": 12425, "total_intensity_km_per_mol": 34115, "highest_polar_longitudinal_frequency_cm-1": 1576, "lines": [{"frequency_cm-1": -119, "symmetry": "A1″", "relative_intensity": null, "raman_active": false, "kinetic_energy": "H 66%, Yb 34%"}, {"frequency_cm-1": 83, "symmetry": "A2″ (∥ c)", "relative_intensity": 0, "raman_active": false, "kinetic_energy": "Yb 95%"}, {"frequency_cm-1": 92, "symmetry": "E″", "relative_intensity": null, "raman_active": true, "kinetic_energy": "Yb 98%"}, {"frequency_cm-1": 99, "symmetry": "E′ (⊥ c)", "relative_intensity": 0, "raman_active": true, "kinetic_energy": "Yb 94%"}, {"frequency_cm-1": 111, "symmetry": "E′ (⊥ c)", "relative_intensity": 0, "raman_active": true, "kinetic_energy": "Yb 100%"}, {"frequency_cm-1": 127, "symmetry": "A1″", "relative_intensity": null, "raman_active": false, "kinetic_energy": "Yb 66%, H 34%"}, {"frequency_cm-1": 133, "symmetry": "A1′", "relative_intensity": null, "raman_active": true, "kinetic_energy": "Yb 77%, Mg 23%"}, {"frequency_cm-1": 161, "symmetry": "E′ (⊥ c)", "relative_intensity": 0, "raman_active": true, "kinetic_energy": "Mg 82%, Yb 16%"}, {"frequency_cm-1": 175, "symmetry": "A1′", "relative_intensity": null, "raman_active": true, "kinetic_energy": "Mg 77%, Yb 23%"}, {"frequency_cm-1": 185, "symmetry": "A2″ (∥ c)", "relative_intensity": 0, "raman_active": false, "kinetic_energy": "Mg 72%"}, {"frequency_cm-1": 230, "symmetry": "E″", "relative_intensity": null, "raman_active": true, "kinetic_energy": "Mg 96%"}, {"frequency_cm-1": 249, "symmetry": "E′ (⊥ c)", "relative_intensity": 5, "raman_active": true, "kinetic_energy": "Mg 96%"}, {"frequency_cm-1": 354, "symmetry": "A2′", "relative_intensity": null, "raman_active": false, "kinetic_energy": "Mg 88%"}, {"frequency_cm-1": 422, "symmetry": "A2″ (∥ c)", "relative_intensity": 17, "raman_active": false, "kinetic_energy": "H 86%"}, {"frequency_cm-1": 578, "symmetry": "A2′", "relative_intensity": null, "raman_active": false, "kinetic_energy": "H 92%"}, {"frequency_cm-1": 626, "symmetry": "E′ (⊥ c)", "relative_intensity": 100, "raman_active": true, "kinetic_energy": "H 97%"}, {"frequency_cm-1": 699, "symmetry": "E″", "relative_intensity": null, "raman_active": true, "kinetic_energy": "H 100%"}, {"frequency_cm-1": 761, "symmetry": "E′ (⊥ c)", "relative_intensity": 30, "raman_active": true, "kinetic_energy": "H 100%"}, {"frequency_cm-1": 793, "symmetry": "E″", "relative_intensity": null, "raman_active": true, "kinetic_energy": "H 100%"}, {"frequency_cm-1": 815, "symmetry": "E′ (⊥ c)", "relative_intensity": 12, "raman_active": true, "kinetic_energy": "H 99%"}, {"frequency_cm-1": 817, "symmetry": "A1′", "relative_intensity": null, "raman_active": true, "kinetic_energy": "H 100%"}, {"frequency_cm-1": 820, "symmetry": "A2″ (∥ c)", "relative_intensity": 14, "raman_active": false, "kinetic_energy": "H 100%"}, {"frequency_cm-1": 831, "symmetry": "A2′", "relative_intensity": null, "raman_active": false, "kinetic_energy": "H 97%"}, {"frequency_cm-1": 860, "symmetry": "A1″", "relative_intensity": null, "raman_active": false, "kinetic_energy": "H 100%"}, {"frequency_cm-1": 900, "symmetry": "A2″ (∥ c)", "relative_intensity": 35, "raman_active": false, "kinetic_energy": "H 99%"}, {"frequency_cm-1": 940, "symmetry": "E″", "relative_intensity": null, "raman_active": true, "kinetic_energy": "H 100%"}, {"frequency_cm-1": 965, "symmetry": "E′ (⊥ c)", "relative_intensity": 0, "raman_active": true, "kinetic_energy": "H 100%"}, {"frequency_cm-1": 982, "symmetry": "A2′", "relative_intensity": null, "raman_active": false, "kinetic_energy": "H 100%"}, {"frequency_cm-1": 1003, "symmetry": "A2″ (∥ c)", "relative_intensity": 7, "raman_active": false, "kinetic_energy": "H 99%"}, {"frequency_cm-1": 1011, "symmetry": "E″", "relative_intensity": null, "raman_active": true, "kinetic_energy": "H 100%"}, {"frequency_cm-1": 1037, "symmetry": "E′ (⊥ c)", "relative_intensity": 22, "raman_active": true, "kinetic_energy": "H 100%"}, {"frequency_cm-1": 1046, "symmetry": "E′ (⊥ c)", "relative_intensity": 2, "raman_active": true, "kinetic_energy": "H 100%", "motion": "stretches Mg–H"}, {"frequency_cm-1": 1085, "symmetry": "A1′", "relative_intensity": null, "raman_active": true, "kinetic_energy": "H 100%"}, {"frequency_cm-1": 1116, "symmetry": "E″", "relative_intensity": null, "raman_active": true, "kinetic_energy": "H 98%", "motion": "stretches Mg–H"}, {"frequency_cm-1": 1144, "symmetry": "A2″ (∥ c)", "relative_intensity": 7, "raman_active": false, "kinetic_energy": "H 99%", "motion": "stretches Mg–H"}, {"frequency_cm-1": 1159, "symmetry": "E′ (⊥ c)", "relative_intensity": 0, "raman_active": true, "kinetic_energy": "H 100%", "motion": "stretches Mg–H"}, {"frequency_cm-1": 1178, "symmetry": "A1′", "relative_intensity": null, "raman_active": true, "kinetic_energy": "H 100%", "motion": "stretches Mg–H"}, {"frequency_cm-1": 1213, "symmetry": "A1′", "relative_intensity": null, "raman_active": true, "kinetic_energy": "H 100%", "motion": "stretches Mg–H"}, {"frequency_cm-1": 1544, "symmetry": "E′ (⊥ c)", "relative_intensity": 12, "raman_active": true, "kinetic_energy": "H 99%", "motion": "stretches Mg–H"}, {"frequency_cm-1": 1568, "symmetry": "E′ (⊥ c)", "relative_intensity": 10, "raman_active": true, "kinetic_energy": "H 98%", "motion": "stretches Mg–H"}]}}, "structure": {"cell": {"a": 6.115, "c": 6.712}, "sites": [["Yb", "2c", "1/3", "2/3", 0], ["Yb", "2e", 0, 0, 0.2339], ["Mg", "3g", 0.4383, 0, 0.5], ["H", "2d", "1/3", "2/3", 0.5], ["H", "3f", 0.7367, 0, 0], ["H", "3g", 0.7739, 0, 0.5], ["H", "6i", 0.382, 0, 0.2163]], "relaxed_in": "r²SCAN", "starting_structure": "a calculated one from the Materials Project"}, "ground_state": {"method": "r²SCAN", "program": "dft", "energy_above_hull_meV_per_atom": 14, "magnetic_order": "none"}, "notes_on_the_results": {"notes": ["No line or strength counts as a value, since the structure is unstable.", "The Born charges, as means over directions and each element's atoms, are 1.63 for Yb, 1.96 for Mg and −0.89 for H. A line's dipole needn't follow from the mean Born charges, since their principal values run from 1.36 to 2.05 for Yb.", "An imaginary frequency means that in r²SCAN the crystal would distort along that vibration. Moving the atoms along the vibration at 119i cm⁻¹ would lower the space group to P321."]}, "run_times": {"this_property": ["r²SCAN DFPT Γ-point phonons, permittivity and Born charges with their ground state (21 atoms, 6×6×6 k-mesh, 6×6×6 k-mesh for the field's response in a reduced basis): 17 min on 16 vCPUs (AMD EPYC)."]}}